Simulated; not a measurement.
{"formula": "PrV2Al20", "space_group": "Fd-3m", "property": "plasma frequency and Fermi velocity", "method": {"name": "r²SCAN", "program": "Our DFT code and BoltzTraP2 26.3.1", "known_error": "In our tests on 28 metals, its plasma frequencies missed the measured ones by 13% in the median and were mostly too high, most of all in the magnets Fe and FeSn, at 1.7 and 2.6 times the measured."}, "notes": ["BoltzTraP2 interpolated the bands from 511 irreducible k-points. The sums over the Fermi surface are at 300 K, without spin–orbit coupling. The plasma frequency is Drude's, unscreened. All electrons are taken to have one mean free path λ, which isn't calculated. Correlations that make electrons heavier are left out.", "The remaining notes are on the crystal's structure and ground state.", "Pr is calculated as trivalent, with its 4f electrons held in the core, so their moment and levels are left out. Its PAW file is pslibrary's, regenerated with an added f projector that was set by agreement with VASP."], "structure": {"origin_choice": 2, "cell": {"a": 14.465}, "sites": [["Pr", "8a", 0.125, 0.125, 0.125], ["V", "16d", 0.5, 0.5, 0.5], ["Al", "16c", 0, 0, 0], ["Al", "48f", 0.4872, 0.125, 0.125], ["Al", "96g", 0.0584, 0.0584, 0.3269]], "relaxed_in": "r²SCAN", "starting_structure": "a calculated one from the Materials Project"}, "values": {"plasma_frequency_eV": 2.74, "rms_fermi_velocity_1e5_m_per_s": 3.84, "resistivity_times_mean_free_path_1e-16_ohm_m2": 27.5}, "ground_state": {"method": "r²SCAN", "program": "our DFT code", "energy_above_hull_meV_per_atom": 0, "magnetic_order_without_4f_moments": "none"}, "notes_on_the_results": {"notes": ["On their own k-mesh, these sums have 0.32 states per eV and atom at the Fermi level."]}, "run_times": {"this_property": ["Our DFT code, r²SCAN single point with band energies, 11 runs (46 atoms, 4×4×4 k-mesh): from 11 s (bands at 10 k-points) to 1.7 min (bands at 511 k-points) on 16 vCPUs (AMD EPYC), summing to 9.6 min.", "BoltzTraP2, band interpolation and Boltzmann transport, 6 runs (46 atoms, 14 bands): from 3 s (10 irreducible k-points) to 15 s (511 irreducible k-points) on 4 vCPUs (AMD EPYC), summing to 34 s.", "Together these used 2.6 vCPU-hours."]}}